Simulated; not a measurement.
{"formula": "NaCeCuTe3", "space_group": "Cmcm", "property": "refractive index and optical absorption", "method": {"name": "r²SCAN+rVV10 by independent particles, moved to HSE06's gap, without excitons, local fields, phonons or spin–orbit coupling", "program": "dft", "known_error": "In our tests on 54 crystals with direct gaps over 1.2 eV, it missed the refractive index measured below the gap by 3% on average, while Abbe numbers were about a quarter too high, and absorption near the edge was often only half the measured."}, "notes": ["The onsets share the error of HSE06's gap. In our three tests on gaps that end in an empty f level, HSE06 without spin–orbit coupling lay 0 to 1.1 eV above the measured optical gap.", "Coordinates of k are in the reciprocal axes of the conventional cell.", "The remaining notes are on the crystal's structure and ground state.", "r²SCAN leaves the 4f electron of trivalent Ce at the Fermi level, which can make an insulator a metal. A partly filled 4f shell has several states in r²SCAN, and a calculation can end in one that is up to 0.1 eV per atom above the lowest.", "r²SCAN+rVV10 puts Cu's and Ag's filled d levels too high, so such a compound's gap is typically 0.6 to 1.1 eV too narrow, and can close.", "With spin–orbit coupling a gap in r²SCAN+rVV10 is usually too narrow, so it needn't be nearer the real one than the gap without."], "caution": "Some of these results are doubtful; see the notes after them.", "values": {"refractive_index_at_long_wavelengths": 3.15, "electronic_permittivity": 9.95, "refractive_index_at_589_nm": 3.11, "refractive_index_at_589_nm_by_polarisation": {"along a": 3.13, "along b": 3.1, "along c": 3.16}, "birefringence_at_long_wavelengths": 0.405, "birefringence_at_589_nm": 0.055, "abbe_number": null, "onset_of_direct_absorption_at_1_per_μm_eV": 1.4, "onset_above_band_gap_eV": 0.28, "onset_of_direct_absorption_at_10_per_μm_eV": 1.67, "direct_absorption_at_589_nm_per_μm": 38, "efficiency_of_an_ideal_solar_cell_0.5_μm_thick_by_direct_absorption_percent": 25.2}, "structure": {"cell": {"a": 4.293, "b": 14.34, "c": 11.398}, "sites": [["Na", "4c", 0, 0.2425, 0.25], ["Ce", "4a", 0, 0, 0], ["Cu", "4c", 0, 0.5258, 0.25], ["Te", "4c", 0, 0.9176, 0.25], ["Te", "8f", 0, 0.3594, 0.5734]], "relaxed_in": "r²SCAN+rVV10", "starting_structure": "a calculated one from the Alexandria database"}, "ground_state": {"method": "r²SCAN+rVV10", "program": "dft", "energy_above_hull_meV_per_atom": 43, "magnetic_order": "none"}, "notes_on_the_results": {"notes": ["Every transition is moved up by 0.72 eV, which makes the least direct gap 1.27 eV, as in HSE06. The band gap in HSE06 is 1.13 eV, and without phonons nothing is absorbed between the two.", "The transition across r²SCAN+rVV10's least direct gap, at the zone-boundary point k = (0, 1, 0), is forbidden or nearly so: its Kane energy 2|p|²/m is under 0.01 eV. The first transition at that point whose mean Kane energy is 1 eV or more lies 1.98 eV higher.", "Some polarisation reaches 1 per μm at 1.37 eV, and at 1.50 eV all of them do, a spread of 0.13 eV. By axis, it is first reached at 1.37 eV along a, 1.50 eV along b and 1.39 eV along c.", "Up to 8 eV, the mean ε₂, smoothed by 0.1 eV, has peaks of 13 at 2.0 eV, 11 at 4.0 eV and 8.8 at 6.2 eV.", "Light of 589 nm lies above the direct gap, so the index there is the real part of a complex one, which we haven't tested and which can change fast with the wavelength. The mean index doesn't rise from 656 nm to 486, where it is 4.07 and 2.42, so it has no Abbe number.", "Sunlight (AM1.5G) offers 43.4 mA/cm² above the band gap of 1.13 eV, of which a film 500 nm thick on a mirror, with no reflection at its front, absorbs 33.1 by direct transitions. With only the radiative loss of a perfect absorber with that gap, a film's efficiency would be 25.2%. That is as uncertain as the absorption near the edge.", "The shift exceeds the gap that it corrects, so the strength of the absorption near the edge is uncertain. If p, d or f levels of Te form a band edge, spin–orbit coupling mixes them, which can brighten a weak or forbidden transition, though not one that parity forbids, and can shrink the spread between polarisations. r²SCAN+rVV10 misplaces the f levels of Ce, so the transitions from or to them are unreliable.", "Spin–orbit coupling, which is left out, narrows the least direct gap by 0.15 eV, and may move the onsets by as much.", "The remaining notes are on the crystal's structure and ground state.", "Its Ce comes out tetravalent, with no moment, which is doubtful in a compound without N, O, F or Cl: in our tests Ce was trivalent in all 30 such compounds that had a gap and a measured structure, though most of their formulas ask for that. So the real crystal, if it exists, may have moments on Ce, and then a narrower gap or none, whatever the method's usual error."]}, "run_times": {"this_property": ["HSE06 single point with band energies (12 atoms, 81 k-points, bands at 9 k-points): 6.0 min on 16 vCPUs (AMD EPYC).", "r²SCAN+rVV10 single point with independent-particle optics (12 atoms, 96 k-points, 174 bands, k·p interpolation between the k-points): 4.5 min on 4 vCPUs (Intel Xeon).", "r²SCAN+rVV10 single point with independent-particle optics (12 atoms, 96 k-points, 1 k-point for the optics, 44 empty bands): 4.1 min on 4 vCPUs (Intel Xeon).", "Together these used 2.2 vCPU-hours."]}}